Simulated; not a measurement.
{"formula": "Mn2Pd5As", "space_group": "Pbam", "property": "relaxed structure and formation energy", "method": {"name": "r²SCAN", "program": "dft", "known_error": "On magnetic metals in our tests, it missed measured formation enthalpies by 0.08 eV per atom and volumes by 2% on average. Its competing phases and elements may have used any of our builds. Put on one zero, their energies agreed within 0.13 meV per atom in nine of ten, but about one magnetic run in fifty ended in another state."}, "notes": ["A learned potential took the relaxation's first steps, and DFT finished it. No distortion of lower symmetry was looked for, except any that an order of spins or orbitals brings, so the crystal may be unstable against one.", "The hull is built from a list of measured and predicted phases of these elements, in the same method. Most of those were relaxed by a learned potential and then loosely by DFT, which in a few left the potential's cell as it was.", "In our tests the cohesive energies of 22 transition metals missed by 0.4 eV per atom on average, and a compound carries its elements' errors in proportion.", "The states at the Fermi level are averaged over about 0.1 eV.", "A label such as Pd1 counts that element's sites, in the structure's order.", "Our list of phases has no other structure of this formula, so none was compared.", "r²SCAN can give a metal moments that are too large, or that the real one lacks, and can choose the wrong order."], "structure": {"cell": {"a": 5.464, "b": 10.658, "c": 4.132}, "sites": [["Mn", "4g", 0.1713, 0.1435, 0], ["Pd", "2b", 0, 0, 0.5], ["Pd", "4g", 0.188, 0.3948, 0], ["Pd", "4h", 0.0735, 0.7392, 0.5], ["As", "2d", 0, 0.5, 0.5]], "relaxed_in": "r²SCAN", "before_relaxation": {"source": "a guess, made by putting other elements into another crystal's structure, and relaxing or resizing it with learned potentials", "space_group": "Pbam", "cell": {"a": 5.483, "b": 10.721, "c": 4.093}, "sites": [["Mn", "4g", 0.1721, 0.1437, 0], ["Pd", "2b", 0, 0, 0.5], ["Pd", "4g", 0.1882, 0.3948, 0], ["Pd", "4h", 0.0721, 0.7394, 0.5], ["As", "2d", 0, 0.5, 0.5]]}}, "values": {"formation_energy_eV_per_atom": -0.453, "energy_above_hull_meV_per_atom": 20, "cohesive_energy_eV_per_atom": 4.18, "band_gap_eV": 0.0, "states_at_fermi_level_per_eV_per_atom": 0.4, "unenhanced_sommerfeld_coefficient_mJ_per_K2_per_mol_of_atoms": 0.95, "density_g_per_cm3": 9.9, "volume_Å3_per_atom": 15.04, "magnetic_order": "antiferromagnetic", "kind_of_order_is_decided_in_this_method": true, "net_moment_μB_per_formula_unit": 0.0, "dimensions_of_bonding": 3, "is_polar": false, "nearest_neighbours_Å": {"Pd–As": 2.57, "Mn–Pd": 2.67}, "neighbours": {"Mn": "10 Pd at 2.67 to 2.85 Å and 2 As at 3.14 Å", "Pd1": "2 As at 2.73 Å, 4 Mn at 2.74 Å and 6 Pd (2 at 2.81 and 4 at 2.90 Å)", "Pd2": "2 As at 2.57 Å, 4 Mn at 2.67 to 2.85 Å and 7 Pd at 2.89 to 3.04 Å", "Pd3": "1 As at 2.58 Å, 4 Mn (2 at 2.69 and 2 at 2.76 Å) and 7 Pd at 2.74 to 2.95 Å", "As": "8 Pd (4 at 2.57, 2 at 2.58 and 2 at 2.73 Å) and 4 Mn at 3.14 Å"}, "shortest_distances_of_other_pairs_Å": {"Mn–Mn": 3.55}, "lowest_mixture_of_other_formulas": [{"formula": "MnPd5As", "space_group": "P4/mmm", "share_of_atoms": 0.625, "formation_energy_eV_per_atom": -0.448, "structure_is_from": "OQMD"}, {"formula": "MnPd", "space_group": "P4/mmm", "share_of_atoms": 0.321, "formation_energy_eV_per_atom": -0.544, "structure_is_from": "the Materials Project"}, {"formula": "PdAs2", "space_group": "Pa-3", "share_of_atoms": 0.054, "formation_energy_eV_per_atom": -0.345, "structure_is_from": "the Materials Project"}], "energy_above_that_mixture_meV_per_atom": 20}, "notes_on_the_results": {"notes": ["The formation energy is relative to antiferromagnetic δ-Mn (lower in r²SCAN than its usual form), fcc Pd (ferromagnetic in r²SCAN, unlike the real metal; the moments lower that metal by about 10 meV per Pd atom) and black As (not its usual form).", "The relaxed crystal is itself among the listed phases, one built by analogy with a form of Mn₂Pd₅Ga."]}, "run_times": {"relaxation_and_ground_state": ["The learned potential PET-OMat, first guess at the structure, which DFT may not use (16 atoms): 12 s on 4 vCPUs (AMD EPYC).", "r²SCAN single point (16 atoms, 48 k-points, spin-polarised): 20 s on 4 vCPUs (AMD EPYC).", "r²SCAN single point, 17 runs (spin-polarised): from 9 s (16 atoms, 180 k-points, light settings) to 90 s (32 atoms, 96 k-points, light settings) on 16 vCPUs, summing to 10 min.", "r²SCAN relaxation, 2 runs (16 atoms, spin-polarised, 5 steps): 20 s (168 k-points) and 35 s (378 k-points) on 16 vCPUs (AMD EPYC).", "r²SCAN single point with band energies (16 atoms, 378 k-points, bands at 183 k-points, spin-polarised): 99 s on 16 vCPUs (Intel Xeon).", "Together these used 3.4 vCPU-hours."]}}